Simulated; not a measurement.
{"series": "Binding of I⁻, to give Ag(I) with n × iodide, at a net charge of +1 − n", "what_changes": "the number of ligands, n", "about": "These values are gathered from the members' own records, and the series may have further members that aren't given here. A pair of members is compared in the methods that have both. The methods disagree on it if two put it in opposite orders, each by more than any stated margin, and it's otherwise too close to tell if one is within that margin. Signs are counted likewise. A percentage is null where the mean size is within the margin. Agreement between methods doesn't show that they're right.", "quantities": [{"quantity": "log₁₀ K of binding, with 12 outer waters", "methods_and_checks": ["Single points in def2-TZVPD and SMD water, with any CCSD(T) in a local approximation (DLPNO) and near its basis limit, on B3LYP-D4's structures and vibrations of the lowest forms that a learned potential proposed, at 25 °C. Any CCSD(T) has ωB97M-V's outer waters. All methods share their arrangements, which scatter by about 6 kJ/mol a solute, so small differences between members may be chance. Against 553 binding constants that were measured, or follow from measured constants, ωB97M-V's values with 12 outer waters were 2.5 powers of ten off on average (50% of their mean size), with a mean error of +1.8. The other methods' average misses were: PBE0-D3(BJ) 3.3, r²SCAN-D4 2.9, CCSD(T) 2.5 (on 131). Between like-charged cases that differ only in the ion or the ligand, the 2741 changes were off by 67% of their measured mean size, and 92% of the 1754 of a power of ten or more had the right sign. Within one oxidation state, the 2708 changes were off by 67% of their measured mean size, and 92% of the 1736 of a power of ten or more had the right sign. The check of ωB97M-V, whose marks were 2 powers of ten, 50% and 85%, was missed."], "members": [{"member": "n = 1", "note": "[Ag(H₂O)₄]⁺ + I⁻ ⇌ [AgI(H₂O)] + 3 H₂O. Its record lists a doubt.", "ωB97M-V": 3.7, "PBE0-D3(BJ)": 6.4, "r²SCAN-D4": 5.2}, {"member": "n = 2", "note": "[AgI(H₂O)] + I⁻ ⇌ [AgI₂(H₂O)]⁻.", "ωB97M-V": 6.0, "PBE0-D3(BJ)": 5.5, "r²SCAN-D4": 5.3}, {"member": "n = 3", "note": "[AgI₂(H₂O)]⁻ + I⁻ ⇌ [AgI₃]²⁻ + H₂O.", "ωB97M-V": 0.4, "PBE0-D3(BJ)": 0.3, "r²SCAN-D4": -0.4}], "agreement": {"margin": 0.5, "all methods": {"on_each_member's_sign": {"agree": 2, "disagree": 0, "too_close_to_tell": 1}, "on_each_pair's_order": {"agree": 2, "disagree": 1}}, "PBE0-D3(BJ) against ωB97M-V": {"on_each_member's_sign": {"agree": 2, "disagree": 0, "too_close_to_tell": 1}, "on_each_pair's_order": {"agree": 2, "disagree": 1}, "mean_difference": 0.7, "mean_absolute_difference_as_percent_of_the_mean_size": 32.7, "mean_absolute_difference_in_changes_between_members_as_percent_of_their_mean_size": 57.1}, "r²SCAN-D4 against ωB97M-V": {"on_each_member's_sign": {"agree": 2, "disagree": 0, "too_close_to_tell": 1}, "on_each_pair's_order": {"agree": 2, "disagree": 0, "too_close_to_tell": 1}, "mean_difference": 0.0, "mean_absolute_difference_as_percent_of_the_mean_size": 29.7, "mean_absolute_difference_in_changes_between_members_as_percent_of_their_mean_size": 41.1}}}, {"quantity": "log₁₀ K of binding, with no outer waters", "methods_and_checks": ["Single points in def2-TZVPD and SMD water, with any CCSD(T) in a local approximation (DLPNO) and near its basis limit, on B3LYP-D4's structures and vibrations of the lowest forms that a learned potential proposed, at 25 °C. Each species' form was chosen by ωB97M-V, allowing for outer waters, and so needn't be its lowest without them, or in another method. Against 553 binding constants that were measured, or follow from measured constants, ωB97M-V's values with no outer waters were 9.3 powers of ten off on average (185% of their mean size), with a mean error of +9.3. The other methods' average misses were: PBE0-D3(BJ) 10.0, r²SCAN-D4 10.1, LC-ωPBE-D3(BJ) 10.4, CCSD(T) 9.1 (on 188). Between like-charged cases that differ only in the ion or the ligand, the 2741 changes were off by 121% of their measured mean size, and 93% of the 1754 of a power of ten or more had the right sign. Within one oxidation state, the 2708 changes were off by 120% of their measured mean size, and 93% of the 1736 of a power of ten or more had the right sign. The check of ωB97M-V, whose marks were 2 powers of ten, 50% and 85%, was missed."], "members": [{"member": "n = 1", "note": "[Ag(H₂O)₅]⁺ + I⁻ ⇌ [AgI(H₂O)] + 4 H₂O. Its record lists a doubt.", "ωB97M-V": 13.4, "PBE0-D3(BJ)": 15.7, "r²SCAN-D4": 13.8, "LC-ωPBE-D3(BJ)": 15.4, "CCSD(T)": 17.2}, {"member": "n = 2", "note": "[AgI(H₂O)] + I⁻ ⇌ [AgI₂]⁻ + H₂O.", "ωB97M-V": 9.7, "PBE0-D3(BJ)": 10.9, "r²SCAN-D4": 10.5, "LC-ωPBE-D3(BJ)": 10.3, "CCSD(T)": 10.8}, {"member": "n = 3", "note": "[AgI₂]⁻ + I⁻ ⇌ [AgI₃]²⁻.", "ωB97M-V": 1.2, "PBE0-D3(BJ)": 0.9, "r²SCAN-D4": 1.0, "LC-ωPBE-D3(BJ)": 1.3, "CCSD(T)": 0.0}], "agreement": {"margin": 0.5, "all methods": {"on_each_member's_sign": {"agree": 2, "disagree": 0, "too_close_to_tell": 1}, "on_each_pair's_order": {"agree": 3, "disagree": 0}}, "PBE0-D3(BJ) against ωB97M-V": {"on_each_member's_sign": {"agree": 3, "disagree": 0}, "on_each_pair's_order": {"agree": 3, "disagree": 0}, "mean_difference": 1.07, "mean_absolute_difference_as_percent_of_the_mean_size": 15.6, "mean_absolute_difference_in_changes_between_members_as_percent_of_their_mean_size": 21.3}, "r²SCAN-D4 against ωB97M-V": {"on_each_member's_sign": {"agree": 3, "disagree": 0}, "on_each_pair's_order": {"agree": 3, "disagree": 0}, "mean_difference": 0.333, "mean_absolute_difference_as_percent_of_the_mean_size": 5.8, "mean_absolute_difference_in_changes_between_members_as_percent_of_their_mean_size": 8.2}, "LC-ωPBE-D3(BJ) against ωB97M-V": {"on_each_member's_sign": {"agree": 3, "disagree": 0}, "on_each_pair's_order": {"agree": 3, "disagree": 0}, "mean_difference": 0.9, "mean_absolute_difference_as_percent_of_the_mean_size": 11.1, "mean_absolute_difference_in_changes_between_members_as_percent_of_their_mean_size": 15.6}, "CCSD(T) against ωB97M-V": {"on_each_member's_sign": {"agree": 2, "disagree": 0, "too_close_to_tell": 1}, "on_each_pair's_order": {"agree": 3, "disagree": 0}, "mean_difference": 1.23, "mean_absolute_difference_as_percent_of_the_mean_size": 25.1, "mean_absolute_difference_in_changes_between_members_as_percent_of_their_mean_size": 41.0}}}, {"quantity": "the product's shortest bond from the centre to that ligand, in Å", "methods_and_checks": ["B3LYP-D4 in C-PCM water, with no outer waters. Each species' form was chosen by ωB97M-V, allowing for outer waters, and so needn't be its lowest without them, or in another method."], "members": [{"member": "n = 1", "note": "In [AgI(H₂O)].", "B3LYP-D4": 2.643}, {"member": "n = 2", "note": "In [AgI₂]⁻.", "B3LYP-D4": 2.679}, {"member": "n = 3", "note": "In [AgI₃]²⁻.", "B3LYP-D4": 2.843}]}]}